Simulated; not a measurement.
{"formula": "YTeO3(NO3)", "space_group": "Cmce", "property": "band gap under pressure", "method": {"name": "r²SCAN+rVV10, from cells of slightly less and more volume with the shape and atoms relaxed, at 0 K", "program": "dft", "known_error": "In our tests of r²SCAN on nine mostly stiff crystals without moments, the gap's dE/d ln V was on average 1.0 eV from the measured one and its dE/dP 7 meV per GPa, though a soft crystal's error per GPa can be many times that."}, "notes": ["Its molecules, chains or layers are only weakly bound to one another, so the modulus, and any slope per GPa, is rough.", "The slopes leave out spin–orbit coupling, which can change them.", "The remaining notes are on the crystal's structure and ground state.", "The gap in r²SCAN+rVV10 is typically 20 to 30% too narrow, by our tests."], "structure": {"cell": {"a": 7.671, "b": 15.312, "c": 8.726}, "sites": [["Y", "8f", 0, 0.227, 0.0066], ["N", "8f", 0, 0.1015, 0.2616], ["Te", "8e", 0.25, 0.3952, 0.25], ["O", "8f", 0, 0.053, 0.3714], ["O", "8f", 0, 0.0761, 0.1249], ["O", "8f", 0, 0.1335, 0.8044], ["O", "8f", 0, 0.1859, 0.2783], ["O", "16g", 0.219, 0.1817, 0.5819]], "relaxed_in": "r²SCAN+rVV10", "starting_structure": "a calculated one from the Open Quantum Materials Database"}, "values": {"gap_slope_with_pressure_meV_per_GPa": -67.2, "gap_slope_with_log_volume_eV": 2.39, "least_direct_gap_slope_with_log_volume_eV": 2.39, "hydrostatic_bulk_modulus_GPa": 35.6}, "ground_state": {"method": "r²SCAN+rVV10", "program": "dft", "energy_above_hull_meV_per_atom": 20, "band_gap_eV": 3.14, "band_gap_with_spin_orbit_eV": 3.14, "magnetic_order": "none"}, "notes_on_the_results": {"notes": ["With 2% less and more volume (steps of 0.02 in ln V), and the shape and atoms relaxed, the pressure changes by +0.79 and −0.63 GPa, which is a bulk modulus of 35.6 GPa. Each 1% of volume changes a by 0.14%, b by 0.59% and c by 0.27%.", "The r²SCAN+rVV10 gap changes by −49 meV when squeezed and by +47 meV when stretched, so dE/d ln V is 2.39 eV and dE/dP is −67.2 meV per GPa.", "The gap stays direct, so the least direct gap has nearly the same slope."]}, "run_times": {"this_property": ["r²SCAN+rVV10 relaxation in a fixed cell, 8 runs (36 atoms, 90 k-points): from 21 s (1 step) to 49 s (6 steps) on 16 vCPUs, summing to 4.7 min.", "r²SCAN+rVV10 single point with band energies, 3 runs (36 atoms, 3×3×3 k-mesh, bands at 27 k-points): 10 to 12 s each on 16 vCPUs (AMD EPYC), summing to 32 s.", "Together these used 84 vCPU-minutes."]}}